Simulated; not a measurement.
{"formula": "Co2O(PO4)", "space_group": "I4_1/amd", "property": "orbital make-up of the electronic states", "method": {"name": "r²SCAN+U (U = 2.3 eV on Co), with Löwdin's projections of the states", "program": "our DFT code", "known_error": "In our tests on eleven compounds of Cr to Ni, VASP's U, which acts on other orbitals than our DFT code's, gave the d states 1 to 9 points more of the valence edge, in one made the lowest empty state another band's, and moved the d states' centre up by up to 0.4 eV and the anion's p down by up to 0.6 in the five where those were compared, while another choice of orbitals often changes a share by 10 to 60% of itself."}, "notes": ["Our DFT code projects the states on free atoms' orbitals, made orthogonal by Löwdin's method, and our own script averages over energy, so counts and shares are approximate.", "A shell's centre is the mean energy of the middle 80% of its filled states, over all its element's atoms, and its marks are the means around their 10% and 90% points. Its count includes its share of the bonds, so a formally empty shell has one too.", "What a shell has below the lowest energy that is counted, as in the 2s bands of N, O and F, is left out, so its count can be short.", "Energies are from the Fermi level, and states are counted down to −12 eV. A shell may have gaps between its marks, so its centre is a mean and needn't be a level. Weight in a distant band can pull a mark far out, and the centre too.", "The U lowers the filled states of the shell that it acts on and raises the empty ones, so these figures depend on its size.", "Densities of states are of both spins, and are converged to about 5%, except beside narrow peaks and in dips. Those at the Fermi level are averaged over about 0.1 eV, so beside a steep edge they take in its tail.", "The rest of the states lies in shells that aren't named, such as most elements' outer s, or in no orbital, as between the atoms. Most metals' empty p shells aren't projected on, so their neighbours' counts and shares take in part of that weight.", "The remaining notes are on the crystal's structure and ground state.", "A real form can lie above another if it is made at high pressure or temperature. DFT can also misrank two forms, as r²SCAN puts rutile above anatase, and hcp Co above bcc.", "r²SCAN+U can choose the wrong magnetic order, or give one to a crystal that really has none."], "caution": "The crystal's structure or ground state is in some doubt; see the notes after the results.", "structure": {"origin_choice": 2, "cell": {"a": 5.371, "c": 12.039}, "sites": [["Co", "8c", 0, 0, 0], ["P", "4b", 0, 0.25, 0.375], ["O", "4a", 0, 0.75, 0.125], ["O", "16h", 0, 0.0098, 0.3059]], "relaxed_in": "r²SCAN+U (U = 2.3 eV on Co)", "starting_structure": "a calculated one from the Materials Project"}, "values": {"filled_shells": {"Co 3d": {"electrons_per_atom": 7.0, "centre_eV": -3.23, "lower_mark_eV": -6.0, "upper_mark_eV": -0.7}, "P 3p": {"electrons_per_atom": 1.0, "centre_eV": -6.08, "lower_mark_eV": -7.6, "upper_mark_eV": -3.0}, "O 2p": {"electrons_per_atom": 5.1, "centre_eV": -3.78, "lower_mark_eV": -7.5, "upper_mark_eV": -1.2}}, "states_at_the_fermi_level_per_eV_per_atom": 0.12, "mean_states_per_eV_per_atom_in_ranges_from_the_fermi_level": {"−1.5 to 0 eV": 0.6, "−0.3 to 0 eV": 0.17, "0 to 0.3 eV": 0.21, "0 to 1.5 eV": 0.083}, "shares_at_the_fermi_level_percent": {"Co 3d": 49, "O 2p": 48, "the rest": 3}, "states_at_the_fermi_level_per_eV_per_atom_of_its_element": {"Co 3d": 0.23, "P 3p": 0.003, "O 2p": 0.089}}, "ground_state": {"method": "r²SCAN+U", "program": "our DFT code", "energy_above_hull_meV_per_atom": 43, "magnetic_order": "antiferromagnetic"}, "notes_on_the_results": {"notes": ["Within 1.5 eV of the Fermi level the density of states, per eV and atom and averaged over about 0.1 eV, is highest (0.98) at −0.50 eV. Within 1.5 eV of the Fermi level it is lowest (0.000) at the upper end of that range.", "The remaining notes are on the crystal's structure and ground state.", "Another structure of this formula, one from the Materials Project in space group C2/c, lies 23 meV per atom below the crystal.", "The electrons with a U may settle in several states, and this is the lowest that a search found in this cell.", "The crystal comes out as a metal with its U, which suits insulators: a U favours moments, and an order of charges or orbitals that would open a gap can be missed."]}, "run_times": {"this_property": ["Our DFT code, r²SCAN+U single point with density of states (16 atoms, 7×7×7 k-mesh, 14×14×14 k-mesh for the density of states, spin-polarised): 75 s on 16 vCPUs (AMD EPYC)."]}}